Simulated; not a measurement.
{"material": "amorphous Cu₇₅Zr₂₅", "family": "amorphous metals", "design": {"base": "Cu", "second": "Zr", "second_percent": 25, "third": null, "third_percent": 0, "fourth": null, "fourth_percent": 0}, "nominal_atomic_percent": {"Cu": 75.0, "Zr": 25.0}, "method": "One cell of this glass, which learned potentials quenched from the melt and DFT then relaxed. One cell's values scatter about the glass's. So fast a quench leaves more disorder than a real glass has, and the composition may really crystallise or unmix. VASP then calculated the cells in r²SCAN at one k-point, without spin. A cell counts as relaxed if no force is over 0.15 eV/Å. For the moduli, our DFT code relaxed the atoms of this cell further, to a tolerance of 0.01 eV/Å, in r²SCAN at one k-point, at VASP's volume and with spin treated as in VASP. No atom moved by more than 0.04 Å. Our DFT code then relaxed the atoms again under each of six strains, at ±1%. A cell gives no moduli if an atom then moves by over 0.15 Å. One k-point is coarse for a metal, so a finer mesh could move the moduli either way. The moduli are Voigt's averages, an upper bound. Neighbours are counted within the mean of their solid-angle shells, and their means are over the atoms. The mean bond length averages each kind of bond's median. The formation energy is from the elements' crystals and molecules, whose runs had their own cutoff and k-meshes, with no correction.", "check_against_measurements": {"summary": "Against measurements on amorphous metals, this method's mean error, and its root-mean-square error in a change, were: density 3% high and 9% (31 cases); Young's modulus 9% low and 17% (58 cases, and 2 with no value). Over amorphous materials of all sorts, they were 1% high and 2% for 50 bond lengths, and 1% high and 13% for 53 coordination numbers. No formation energy or thermal conductivity was compared. Magnetisations were compared almost only for alloys rich in Fe, Co and Ni. The spins start parallel, so a dilute alloy can keep a moment here and really be no ferromagnet, as Co₄₅Y₅₅ did, with 0.12 T. Moduli for which DFT relaxed the atoms under strain, as here, weren't compared with measurements. In those that were, a learned potential proposed how the atoms shift, which relaxes them less fully, and so gives stiffer values. So this record's method is probably further below measured moduli, on average, than that comparison shows.", "properties": {"density": {"bar": "missed, with an error in a change of 9%, against a bar of 5.5% and 80% for predicting no change", "least_change_taken_as_resolved": "10%"}, "Young's modulus": {"bar": "unchecked", "least_change_taken_as_resolved": "22%"}}}, "known_limit": "The mean bond length averages each kind of bond's median length, by their numbers. So it isn't a true mean, and can't show a tail of long bonds.", "atoms_in_the_cell": {"Cu": 74, "Zr": 25}, "density_g_per_cm3": 8.102, "youngs_modulus_gpa": 86.993, "mean_coordination": 12.222, "mean_bond_length_angstrom": 2.728, "formation_energy_ev_per_atom": -0.067, "bulk_modulus_gpa": 137.295, "shear_modulus_gpa": 31.194, "failures": [], "structure_from_the_learned_potential": {"cubic_cell_side_angstrom": 11.253, "positions_angstrom": {"Cu": [[11.196, 11.047, 9.368], [6.384, 1.507, 9.233], [9.336, 1.606, 5.461], [9.922, 1.586, 10.522], [9.359, 3.111, 1.234], [7.768, 5.912, 8.002], [3.886, 9.695, 7.86], [6.459, 10.194, 7.709], [9.676, 9.01, 2.633], [2.736, 9.251, 1.6], [8.44, 3.611, 6.671], [9.926, 7.33, 7.746], [6.769, 4.59, 2.966], [0.863, 9.68, 5.043], [2.576, 3.18, 2.521], [11.114, 5.955, 4.072], [4.373, 0.132, 9.615], [5.706, 7.603, 7.856], [4.676, 7.878, 0.795], [0.988, 8.051, 3.006], [10.118, 10.75, 4.705], [1.506, 4.433, 0.544], [2.23, 0.273, 10.842], [0.543, 6.172, 6.671], [6.243, 0.334, 2.304], [9.463, 5.669, 5.987], [5.093, 9.514, 2.9], [6.68, 10.712, 10.403], [9.775, 1.965, 7.975], [3.143, 2.51, 0.088], [2.589, 11.136, 5.853], [4.223, 3.651, 6.257], [3.499, 2.105, 4.538], [9.149, 7.945, 0.385], [7.746, 1.286, 0.279], [7.516, 2.281, 2.608], [2.903, 9.662, 3.97], [2.154, 2.219, 6.673], [7.662, 8.249, 6.479], [9.164, 10.433, 11.118], [7.545, 1.149, 7.055], [1.934, 5.624, 2.649], [2.965, 7.29, 7.745], [7.06, 8.217, 4.025], [3.975, 6.143, 5.844], [2.197, 7.011, 0.687], [5.03, 2.618, 2.451], [2.263, 0.273, 8.321], [10.617, 4.153, 10.703], [8.704, 6.553, 3.212], [1.979, 7.518, 5.269], [2.948, 4.497, 9.925], [0.196, 3.863, 2.646], [3.675, 2.501, 8.748], [2.198, 4.582, 7.609], [10.733, 8.523, 9.742], [6.388, 6.74, 2.179], [8.519, 0.209, 9.041], [6.269, 3.232, 7.584], [11.101, 3.341, 6.353], [10.266, 4.698, 8.187], [4.419, 4.552, 3.876], [5.393, 8.813, 9.851], [5.313, 1.45, 0.269], [4.702, 10.302, 0.526], [0.773, 10.628, 2.887], [3.877, 6.705, 10.069], [9.343, 10.237, 7.068], [0.192, 0.544, 6.847], [8.416, 5.366, 1.056], [6.76, 3.569, 0.762], [5.341, 3.539, 10.155], [4.859, 0.121, 4.424], [9.334, 6.176, 10.006]], "Zr": [[4.24, 4.928, 1.075], [6.7, 5.84, 5.409], [6.574, 6.352, 10.696], [3.89, 7.193, 3.253], [0.255, 9.652, 0.643], [9.955, 8.111, 5.127], [1.927, 4.466, 4.951], [3.287, 0.535, 2.229], [9.269, 3.878, 3.981], [0.909, 6.273, 9.464], [9.393, 0.519, 2.372], [4.863, 8.825, 5.649], [0.703, 1.554, 4.345], [2.685, 9.001, 10.11], [10.9, 6.267, 1.351], [7.182, 9.231, 1.383], [4.858, 5.208, 8.206], [4.754, 0.928, 6.94], [8.187, 3.621, 9.655], [7.464, 10.717, 4.884], [6.356, 2.616, 4.896], [0.941, 2.566, 9.126], [8.123, 8.618, 9.16], [0.926, 9.148, 7.529], [0.603, 1.853, 1.015]]}}, "structure_relaxed_by_dft": {"cubic_cell_side_angstrom": 11.269, "positions_angstrom": {"Cu": [[11.22, 11.071, 9.397], [6.401, 1.565, 9.232], [9.371, 1.591, 5.482], [9.985, 1.578, 10.569], [9.382, 3.169, 1.218], [7.743, 5.907, 8.032], [4.078, 9.782, 7.945], [6.583, 10.211, 7.584], [9.659, 8.973, 2.635], [2.713, 9.289, 1.565], [8.486, 3.597, 6.679], [9.942, 7.285, 7.76], [6.766, 4.589, 2.984], [0.858, 9.762, 5.049], [2.602, 3.175, 2.532], [11.117, 5.971, 4.102], [4.29, 0.339, 9.739], [5.712, 7.636, 7.88], [4.676, 7.911, 0.811], [0.948, 8.073, 2.988], [10.11, 10.771, 4.636], [1.513, 4.422, 0.556], [2.1, 0.221, 10.86], [0.538, 6.167, 6.663], [6.305, 0.3, 2.376], [9.401, 5.708, 5.987], [5.116, 9.506, 2.911], [6.676, 10.768, 10.361], [9.814, 2.014, 8.043], [3.158, 2.443, 0.056], [2.638, 11.151, 5.862], [4.247, 3.662, 6.269], [3.515, 2.105, 4.547], [9.21, 7.963, 0.33], [7.782, 1.33, 0.223], [7.533, 2.294, 2.564], [2.892, 9.668, 3.964], [2.176, 2.203, 6.688], [7.681, 8.152, 6.465], [9.157, 10.46, 11.085], [7.563, 1.201, 7.065], [1.905, 5.584, 2.661], [2.992, 7.403, 7.756], [7.076, 8.201, 4.03], [3.888, 6.151, 5.848], [2.158, 7.033, 0.711], [5.043, 2.616, 2.506], [2.285, 0.247, 8.321], [10.681, 4.152, 10.685], [8.682, 6.49, 3.321], [1.905, 7.536, 5.241], [2.94, 4.484, 9.974], [0.198, 3.823, 2.697], [3.727, 2.6, 8.69], [2.15, 4.566, 7.638], [10.738, 8.573, 9.679], [6.31, 6.741, 2.249], [8.552, 0.204, 9.008], [6.314, 3.346, 7.614], [11.121, 3.321, 6.357], [10.319, 4.678, 8.199], [4.415, 4.576, 3.908], [5.462, 8.791, 9.918], [5.4, 1.484, 0.361], [4.725, 10.327, 0.51], [0.81, 10.666, 2.846], [3.866, 6.703, 10.16], [9.361, 10.234, 7.038], [0.188, 0.533, 6.885], [8.368, 5.452, 1.123], [6.789, 3.633, 0.754], [5.351, 3.554, 10.185], [4.855, 0.088, 4.442], [9.371, 6.164, 10.024]], "Zr": [[4.249, 4.9, 1.108], [6.639, 5.775, 5.46], [6.563, 6.321, 10.677], [3.801, 7.231, 3.185], [0.228, 9.599, 0.609], [10.017, 8.143, 5.155], [1.908, 4.435, 4.979], [3.329, 0.531, 2.202], [9.245, 3.863, 3.994], [0.937, 6.32, 9.456], [9.361, 0.461, 2.314], [4.828, 8.791, 5.656], [0.728, 1.522, 4.386], [2.739, 9.024, 10.072], [10.884, 6.216, 1.348], [7.169, 9.174, 1.3], [4.773, 5.259, 8.229], [4.772, 0.963, 6.965], [8.22, 3.645, 9.696], [7.478, 10.686, 4.886], [6.395, 2.601, 4.903], [1.008, 2.595, 9.158], [8.127, 8.616, 9.133], [0.944, 9.165, 7.527], [0.624, 1.873, 1.057]]}}, "run_times": ["tight r²SCAN relaxation in our DFT code, 6 runs (99 to 101 atoms): 27 to 63 s each on 16 vCPUs (AMD EPYC, Intel Xeon).", "r²SCAN relaxations in our DFT code at a strain of each sign, 20 runs (99 to 101 atoms): 52 to 172 s each on 16 vCPUs (AMD EPYC, Intel Xeon)."]}